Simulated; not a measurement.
{"formula": "Zr6PtSi2", "space_group": "P-62m", "property": "plasma frequency and Fermi velocity", "method": {"name": "r²SCAN", "program": "The DFT code and BoltzTraP2 26.3.1", "known_error": "In our tests on 28 metals, its plasma frequencies missed the measured ones by 13% in the median and were mostly too high, most of all in the magnets Fe and FeSn, at 1.7 and 2.6 times the measured."}, "notes": ["BoltzTraP2 interpolated the bands from 247 irreducible k-points. The sums over the Fermi surface are at 300 K, without spin–orbit coupling. The plasma frequency is Drude's, unscreened. All electrons are taken to have one mean free path λ, which isn't calculated. Correlations that make electrons heavier are left out."], "values": {"plasma_frequency_eV": 3.0, "rms_fermi_velocity_1e5_m_per_s": 2.86, "resistivity_times_mean_free_path_1e-16_ohm_m2": 16.6, "lowest_plasma_frequency_eV": 1.94, "highest_plasma_frequency_eV": 4.42, "resistivity_times_mean_free_path_along_best_axis_1e-16_ohm_m2": 8.0, "resistivity_times_mean_free_path_along_worst_axis_1e-16_ohm_m2": 35.5}, "structure": {"cell": {"a": 7.583, "c": 3.623}, "sites": [["Zr", "3f", 0.4122, 0, 0], ["Zr", "3g", 0.7361, 0, 0.5], ["Pt", "1a", 0, 0, 0], ["Si", "2d", "1/3", "2/3", 0.5]], "relaxed_in": "r²SCAN", "starting_structure": "a calculated one from the Alexandria database"}, "ground_state": {"method": "r²SCAN", "program": "dft", "energy_above_hull_meV_per_atom": 78, "magnetic_order": "none"}, "notes_on_the_results": {"notes": ["The plasma frequency is 1.94 eV in the ab plane and 4.42 along c, with a root mean square of 3.00. On their own k-mesh, these sums have 0.85 states per eV and atom at the Fermi level.", "The resistivity times λ is 35.5 × 10⁻¹⁶ Ω m² in the ab plane and 8.00 along c, with a harmonic mean of 16.6."]}, "run_times": {"this_property": ["r²SCAN single point with band energies (9 atoms, 297 k-points, bands at 49 k-points): 21 s on 4 vCPUs (AMD EPYC).", "r²SCAN single point with band energies, 4 runs (9 atoms, 297 k-points): from 10 s (bands at 120 k-points) to 27 s (bands at 320 k-points) on 16 vCPUs, summing to 73 s.", "BoltzTraP2, band interpolation and Boltzmann transport, 3 runs (9 atoms, 9 bands): from 3 s (49 irreducible k-points) to 5 s (247 irreducible k-points) on 4 vCPUs (Intel Xeon), summing to 11 s.", "Together these used 22 vCPU-minutes."]}}